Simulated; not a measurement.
{"formula": "Ca2ZrO4", "space_group": "Pbam", "property": "point defect", "of": {"defect": "Pm on Ca's site"}, "method": {"name": "HSE06 supercell at one k-point, with the atoms held where r²SCAN left them after a search in PBEsol, and corrected for its size, with the 4f electrons of Pm held in the core, as many as Pm³⁺ has", "program": "VASP 6.6.1, with our DFT code for the band gap and the permittivities, and pydefect 0.10.1 for the correction", "known_error": "This sort of defect wasn't checked systematically, but donors' levels deeper than 0.1 eV were 0.3 eV from measured ones on average, and anion vacancies' 0.5 eV; any level at which the 4f shell of Pm gains or loses an electron is missing, and so is any charge that needs one."}, "notes": ["Charges from +1 to −1 were calculated, in a supercell of 84 atoms whose images lie 11.4 Å apart. There, at one mean-value k-point, away from Γ, VASP relaxed eleven defect structures with PBEsol, and then, with r²SCAN, the best at each charge that the defect held. A relaxation stops, often at its first step in the second functional, once it is predicted to gain under 4 meV more in the first or 8 meV in the second, and that gain is counted. One that runs out of steps may have up to 50 meV left. The size correction (after Kumagai and Oba) uses a static permittivity of 13 to 25 by axis.", "Only the nearest neighbours are listed, so longer bonds may be left out.", "The remaining notes are on the crystal's structure and ground state.", "The gap in r²SCAN is typically 20 to 30% too narrow, by our tests."], "caution": "Some of these results are doubtful; see the notes after them.", "values": {"host_band_gap_eV": 5.46, "stable_charges": null, "transition_levels": [{"charges": "+1/0", "above_valence_band_eV": null, "below_conduction_band_eV": null}, {"charges": "0/-1", "above_valence_band_eV": null, "below_conduction_band_eV": null}]}, "structure": {"cell": {"a": 5.716, "b": 9.854, "c": 3.289}, "sites": [["Ca", "4g", 0.0667, 0.3197, 0], ["Zr", "2b", 0, 0, 0.5], ["O", "4g", 0.2293, 0.0439, 0], ["O", "4h", 0.1389, 0.8055, 0.5]], "relaxed_in": "r²SCAN", "starting_structure": "a calculated one from the Open Quantum Materials Database"}, "ground_state": {"method": "r²SCAN", "program": "our DFT code", "energy_above_hull_meV_per_atom": 0, "magnetic_order": "none"}, "notes_on_the_results": {"notes": ["VASP then ran HSE06 on three of the defect's structures and on the perfect cell, with the atoms held. Those are the states that were stable in r²SCAN or might become so, and the hybrid hasn't tested any other charge. The valence-band top is the perfect cell's highest level, moved by r²SCAN's step from its k-point to the true top, and the gap of 5.5 eV is HSE06's by our DFT code.", "As the Fermi level rises through the gap, the defect's charge seems to go from +1 to 0, then −1. (+1/0) isn't settled: at a charge of 0, the study in r²SCAN, with self-interaction taken out, traps its electron, and the hybrid binds it less than that study does, and by under 0.6 eV if at all, on a structure from that study. Whatever that state's energy, the charges +1 and −1 cross 5.32 eV above the valence-band top and 0.14 eV below the conduction-band bottom, so the donor level is at least that deep. (0/−1) isn't settled: at a charge of 0, the study in r²SCAN, with self-interaction taken out, traps its electron, and the hybrid binds it less than that study does, and by under 0.6 eV if at all, on a structure from that study. The charge of −1 may not be stable at all, since the state at a charge of 0 may lie lower.", "Counting from the valence-band top, the study from r²SCAN's energies, in the same gap, has (+1/0) at 4.84 eV. That study's energy at a charge of 0 isn't plain r²SCAN's, whose self-interaction tends to spread a carrier. The trapped electron's energy is taken from its orbital, as calculated in the same structure without that carrier.", "At a charge of +1, it has 7 O at 2.34 to 2.78 Å, where Ca had 7 O at 2.35 to 2.87 Å. At a charge of −1, it has 6 O at 2.29 to 2.51 Å, where Ca had 6 O at 2.35 to 2.50 Å.", "With self-interaction taken out, the study in r²SCAN traps an electron 0.62 eV from the conduction-band bottom, at a charge of 0. Methods can differ by half an eV or more on such a carrier, even on one structure.", "The 4f electrons of Pm are held in the core, so any band edge, level or trapping that they would bring is left out. At a charge of −1 the extra electrons spread widely from each of the search's usual starting structures that settled in PBEsol, whose conduction band lies too low. So four distorted starting structures were relaxed again at a k-point where that band lies 0.32 eV higher. The lowest structure that kept those electrons localised was relaxed in r²SCAN at the usual k-point, and kept them there too.", "These further numbers aren't settled. A state at a charge of 0 isn't counted, since a carrier is bound less than in r²SCAN with its self-interaction taken out. If it is counted, then by HSE06's own states, at +1, 0 and −1, (+1/0) lies 0.18 eV below the conduction-band bottom, and (0/−1) lies 0.11 eV below the conduction-band bottom.", "No starting structure put a second electron into the first one's distortion, so a state with two may lie lower than any here, which would deepen its level or add one.", "HSE06 often makes so wide a gap too narrow, by a few tenths of an eV or, in the widest, by over 2 eV, so levels may lie further from one edge or both than is given, and one just inside the true gap may be missed.", "The remaining notes are on the crystal's structure and ground state.", "Learned potentials relaxed some other structures of this formula and put them higher, and DFT didn't calculate them, so one may still be lower."]}, "run_times": {"this_property": ["Our DFT code, r²SCAN single point (14 atoms, 60 k-points): 12 s on 4 vCPUs (Intel Xeon Platinum 8259CL).", "Our DFT code, HSE06 single point with band energies (14 atoms, 30 k-points, bands at 1 k-point): 30 s on 16 vCPUs (AMD EPYC).", "Our DFT code, r²SCAN single point with band energies (14 atoms, 135 k-points, bands at 4 k-points): 13 s on 4 vCPUs (Intel Xeon 6975P-C).", "Our DFT code, r²SCAN DFPT Γ-point phonons, permittivity and Born charges with their ground state (14 atoms, 60 k-points, further k-points of its own for the field's response): 68 s on 4 vCPUs (Intel Xeon 6975P-C).", "pydefect, finite-size charge corrections, 18 runs: 2 to 3 s each on 4 vCPUs (AMD EPYC), summing to 42 s.", "Its runs, timed or not, include those on the perfect crystal, and the semilocal search for the defect's structures."]}}